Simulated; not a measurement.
{"formula": "PbO", "space_group": "P4/nmm", "property": "relaxed structure and ground state", "method": {"name": "r²SCAN+rVV10", "program": "dft", "spin_orbit_shift_from": {"band gap": "r²SCAN+rVV10+SOC", "formation energy": "r²SCAN+rVV10+SOC"}, "in_general": "The crystal is relaxed with density functional theory in a plane-wave PAW code, using r²SCAN+rVV10, with spin. That is r²SCAN, a meta-GGA functional, with the nonlocal rVV10 term for dispersion forces. DFT starts from a learned potential's guess (PET-MAD or PET-OMat) where that lies near the starting structure, and from the starting structure too where the guess goes far. A few collinear magnetic orders are tried wherever a moment survives, and the relaxation keeps the starting symmetry unless such an order lowers it. All this is at 0 K, for perfectly ordered crystals, without zero-point energy, spin–orbit coupling or a Hubbard U."}, "structure": {"origin_choice": 2, "cell": {"a": 3.978, "c": 5.012}, "sites": [["Pb", "2c", 0.25, 0.25, 0.2363], ["O", "2a", 0.75, 0.25, 0]], "relaxed_in": "r²SCAN+rVV10", "starting_structure": "a measured one from the Crystallography Open Database", "before_relaxation": {"space_group": "P4/nmm", "origin_choice": 2, "cell": {"a": 3.974, "c": 5.022}, "sites": [["Pb", "2c", 0.25, 0.25, 0.2356], ["O", "2a", 0.75, 0.25, 0]]}}, "values": {"volume_Å3_per_atom": 19.83, "density_g_per_cm3": 9.34, "formation_energy_eV_per_atom": -1.271, "cohesive_energy_eV_per_atom": 4.25, "band_gap_eV": 1.49, "least_direct_gap_eV": 2.66, "formation_energy_with_spin_orbit_eV_per_atom": -1.155, "band_gap_with_spin_orbit_eV": 1.44, "magnetic_order": "none"}, "measured": ["Measured at 295 K: a = 3.974 Å and c = 5.022 Å (Boher et al., Journal of Solid State Chemistry, 1985; COD 9012701). The relaxed volume is the same. In the measured cell, the relaxed fractional coordinates put every atom within 0.01 Å of its measured place."], "notes_on_the_results": {"notes": ["Relaxed PbO: space group P4/nmm, 4 atoms in the primitive cell, 19.83 Å³ per atom, 9.34 g/cm³", "Neighbours: Pb has 4 O at 2.32 Å [PbO₄, all to one side, with angles of 75 and 118°]. O has 4 Pb at 2.32 Å. The shortest Pb–Pb distance is 3.68 Å.", "The strongest bonds, judged by their lengths, form layers, and the shortest contact between those is Pb–Pb at 3.86 Å.", "Formation energy: −1.271 eV per atom, from fcc Pb (space group Fm-3m) and O₂ molecules.", "Magnetism: no moments survive from a start with parallel spins.", "Band gap (r²SCAN+rVV10): 1.49 eV, indirect, from Γ to M. The least direct gap is 2.66 eV, at M.", "Band gap in r²SCAN+rVV10, with spin–orbit coupling: 1.44 eV, against 1.49 eV without it. With it the least direct gap is 2.55 eV.", "In r²SCAN+rVV10 the coupling raises the formation energy by 0.116 eV per atom, to −1.155."]}, "run_times": {"this_calculation": ["r²SCAN+rVV10 single point, 2 runs (4 atoms): 2 s (72 k-points) and 13 s (96 k-points, spin-polarised) on 4 vCPUs (AMD EPYC).", "r²SCAN+rVV10 relaxation, 3 runs (4 atoms): from 13 s (490 k-points, 5 steps) to 18 s (96 k-points, 11 steps) on 4 vCPUs (AMD EPYC), summing to 45 s.", "r²SCAN+rVV10 single point with band energies, 2 runs (4 atoms, 108 k-points): 4 s (bands at 89 k-points) and 4 s (bands at 13 k-points) on 4 vCPUs (AMD EPYC).", "r²SCAN+rVV10+SOC single point with band energies (4 atoms, 72 k-points, bands at 13 k-points): 10 s on 4 vCPUs (AMD EPYC).", "Together these used 5.2 vCPU-minutes."]}}